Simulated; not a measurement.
{"fragment": "CH2C", "formula": "C2H2", "face": "Ru(10-11)", "about": "Part of a network of reactions for the thermal atomic layer deposition of Ru on itself. The slab was cut from the crystal at rev-vdW-DF2's lattice (a = 2.711, c = 4.276 Å), and is 6.5 Å thick, with its lowest 50% of atoms held. In rev-vdW-DF2 its surface energy is 10% above that of the lowest face that was tried, (0001). In rev-vdW-DF2's tests of this slab with Cl, CO and an adatom, a finer k-mesh than the energies' moved an energy of adsorption by up to 0.02 eV (1.0%), a wider cell (where the site was the same) by 0.008 eV (0.4%), and more held layers by 0.09 eV (4.8%), where the percentages are of those energies' mean size.", "method": "Plane-wave PAW DFT. rev-vdW-DF2 made the structures and vibrations, from starts that learned potentials proposed, and r²SCAN+rVV10, optB88-vdW and RPBE are single points on those structures. optB88-vdW is close kin to rev-vdW-DF2, so their agreement shows little, and RPBE has no dispersion, so it binds large fragments too weakly. A star marks what is adsorbed. Each fragment is alone in its cell on a clean face, where a film that grows is crowded and rough. Energies are electronic, with no zero-point energy unless they say so. The slab is Ru56, with its lowest 28 atoms held, in a cell of 0.93 nm² by 22.5 Å, with a dipole correction. Its k-mesh is 2×2 shifted for structures and 3×3 for energies, which are extrapolated from a Gaussian smearing of 0.2 eV. Each energy had a search for lower electronic states. rev-vdW-DF2's also tested for a magnet, and the other methods have spin only where it found one. Free molecules and solids were relaxed in rev-vdW-DF2 too, in cells and meshes of their own, and each method has one cutoff for them and the slab. Atoms count as bonded within 1.22 times the sum of their covalent radii plus 0.1 Å, and hollows of different stacking aren't told apart. Wavenumbers are with the slab held still, so by the reduced mass the stretch of a bond to one of its atoms is too low, by up to about half where that atom is much the lighter.", "search": "The learned potential PET-MAD relaxed 40 starts, which were made by docking it at random sites. It then tried 16 changes to the lowest. Another learned potential relaxed 96 more starts. DFT relaxed 5 of the proposed structures.", "known_errors": ["Against 9 binding energies of H, O and small molecules on Ru, Rh and Ir, derived from measurements, the mean absolute error was 0.33 eV (29% of the mean size) in rev-vdW-DF2, 0.49 (43%) in r²SCAN+rVV10, 0.33 (29%) in optB88-vdW and 0.29 (25%) in RPBE. In rev-vdW-DF2, all of them were too strong. RPBE's error is mostly that of NH₃ and two alkanes, which it binds too weakly or not at all. In rev-vdW-DF2, 7 differences between them of over 0.2 eV (0.61 on average) were 25% off, and 100% had the right sign. So rev-vdW-DF2 missed our pass mark (0.2 eV and 25%, with differences under 50% off and 85% right in sign). Trends between faces are barely tested. No measured case had a halogen, a precursor or a large ligand, or was on Mo or a compound.", "A random 75 early fragments were searched again, about three times as hard and from another seed. In rev-vdW-DF2 that found a state over 0.1 eV lower (3% of a mean formation energy) in 6 of them, by at most 0.8 eV. The larger ones among them had had about 50 to 65 starts on PET-MAD, where later ones have 112."], "formation_energy_eV": {"reaction": "2 CH4(g) → CH2C* + 3 H2(g)", "rev-vdW-DF2": 1.14, "r²SCAN+rVV10": 1.26, "optB88-vdW": 1.25, "RPBE": 1.93, "range": "0.79 eV, 57% of their mean size (0.12 eV without RPBE)", "signs": "agree"}, "in_rev-vdW-DF2": {"bonded": "C to 4 Ru; C to 1 Ru", "bonds_to_the_slab_Å": {"C1–Ru(s)": [2.12, 2.14, 2.14, 2.18], "C2–Ru(s)": [2.25]}, "own_bonds_Å": {"C1–C2": 1.43, "C2–H3": 1.1, "C2–H4": 1.1}, "bader_charge_e": -0.61, "bader_charges_e": {"C1": -0.57, "C2": -0.13, "H3": 0.05, "H4": 0.04}, "work_function_eV": {"clean": 5.2, "with_it": 4.94}, "d_band_centre_of_the_bonded_atoms_when_clean_eV": -1.38, "largest_move_of_a_slab_atom_Å": 0.07, "wavenumbers_cm-1": "150 251 310 354 446 587 856 954 1180 1404 2963 3034", "poses_and_their_eV_above_it_on_the_structures_mesh": [["C to 4 Ru; C to 1 Ru", 0.0], ["C to 4 Ru; C to 1 Ru", 0.03], ["C to 3 Ru; C to 1 Ru", 0.19], ["C to 3 Ru; C to 1 Ru", 0.27]], "structure_Å": "C1 0.00 0.00 0.87; C2 0.77 -0.65 1.88; H3 0.36 -1.50 2.44; H4 1.55 -0.09 2.42; Ru(s) 1.28 -1.32 -0.21; Ru(s) 1.27 1.37 -0.26; Ru(s) -1.40 -1.36 0.01; Ru(s) -1.38 1.38 0.06"}, "run_times": ["a search for a fragment's poses with the learned potential PET-MAD (60 atoms): 131 s on 16 vCPUs (Intel Xeon).", "relaxations with a learned potential, and not DFT (60 atoms): 11 s on one shared H100.", "rev-vdW-DF2 relaxation of a slab, 6 runs (56 to 60 atoms): 27 to 229 s each on 16 vCPUs (AMD EPYC, Intel Xeon).", "rev-vdW-DF2 single point on a slab, with a search for lower electronic states, 3 runs (56 to 60 atoms): 19 to 218 s each on 16 vCPUs (AMD EPYC).", "r²SCAN+rVV10 single point on a slab, with a search for lower electronic states, 2 runs (56 to 60 atoms): 134 to 319 s each on 16 vCPUs (AMD EPYC, Intel Xeon).", "optB88-vdW single point on a slab, with a search for lower electronic states, 2 runs (56 to 60 atoms): 45 to 49 s each on 16 vCPUs (AMD EPYC, Intel Xeon).", "RPBE single point on a slab, with a search for lower electronic states, 2 runs (56 to 60 atoms): 35 to 65 s each on 16 vCPUs (AMD EPYC, Intel Xeon).", "rev-vdW-DF2 force constants of an adsorbate by finite differences in the DFT code (60 atoms): 533 s on 16 vCPUs (Intel Xeon)."]}